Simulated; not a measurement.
{"material": "amorphous SiO₂/largely crystalline HfO₂ with an oxide layer of 75% Te and 25% Ga", "family": "dipole layers between amorphous silica and largely crystalline hafnia", "design": {"dopant": "Ga", "codopant": "Te", "share": 75}, "added_cations_1e14_per_cm2": {"Ga": 1.81, "Te": 5.44}, "method": "Learned potentials made this structure. NEP89 quenched the two films, and PET-MAD relaxed them, and then, with every mass set to 25 u, melted the middle of the stack at 5000 K, held it at 3200 K for 4.5 ps, cooled it to 1400 K in 9 ps and then to 100 K, and relaxed it. r²SCAN at 500 eV (PAW, Γ point, dipole correction) then relaxed it for up to 12 steps, towards 0.12 eV/Å. Atoms tagged 0 stayed where the potentials put them, and those tagged 2 moved as one body. The undoped stacks' and crystalline oxides' values were calculated beforehand in the DFT code, with the same PAW files. A threshold shift is the vacuum step of a blank, which is the same stack with a layer of HfO₂, less this stack's.", "check_against_measurements": "This method missed its check: for six elements, differences between mean shifts were 0.32 V off, where 0.25 was allowed and predicting no change gives 0.44. That supports a large change's direction, and not its size. The other quantities are unchecked. No measured shift was compared for Ga. No measured shift was compared for Te.", "limits": "There is no silicon channel, gate metal or fixed charge, and the layer was put at the interface by hand. The potentials have no explicit long-range electrostatics. PET-MAD's energies favour large dipoles more than r²SCAN's do, so it probably exaggerates differences between layers. The slab's free faces can set its gap. The melt's height is fixed by an assumed volume for each oxide, which the added thickness mostly repeats.", "note": "This is one small glass. Its step scatters from glass to glass by 0.6 to 1.2 V, depending on the layer, so only the mean of many is a prediction. A state's shares are as the DFT code divides it among the atoms, and another division would give other shares.", "zero_of_the_shifts": "The blank only adds HfO₂ to HfO₂, which should shift nothing, yet its vacuum step lies 0.26 ± 0.05 V from that of the stack with no layer, for an unknown cause. So the zero of these shifts is unsure by about that much, and those from the blank were mostly more negative than the measured ones.", "threshold_shift_of_all_cells_V": {"mean": -0.64, "standard_error": 0.068, "cells": 127, "mean_from_the_stack_with_no_layer": -0.374}, "r2SCAN": {"vacuum_step_hafnia_less_silica_eV": 0.195, "slab_gap_eV": 2.801, "highest_filled_state_shares": {"Si": 0.0, "O": 0.94, "Hf": 0.06, "Te": 0.0, "Ga": 0.0}, "lowest_empty_state_shares": {"Si": 0.05, "O": 0.45, "Hf": 0.0, "Te": 0.5, "Ga": 0.0}, "threshold_shift_V": -1.674, "largest_force_left_eV_per_angstrom": 0.084, "dopants": {"Ga": {"effective_coordination_number": 4.72, "oxygen_bond_angstrom": 1.916, "share_of_its_oxygens_on_Si": 0.3, "share_of_its_oxygens_on_Hf": 0.9}, "Te": {"effective_coordination_number": 3.16, "oxygen_bond_angstrom": 1.92, "share_of_its_oxygens_on_Si": 0.5, "share_of_its_oxygens_on_Hf": 0.45}}, "Si_O_Si_bridges": 38, "oxygens_on_one_Si": 20, "O_O_bonds": 0}, "structure_from_the_learned_potentials": {"cell_angstrom": [10.5, 10.5, 30.0], "elements": "Si O Si O O O O O O Si O O Si O O O Si O O O Si O O O Si O O O O O Si O Si Si Si Si Si Si O O O O O Si Si O O O Si O O Si O Si Si O O Si O Si O O O O Si O O O O O Si O O Hf O O O O O O O O Hf Hf O Hf O O Hf O O O O O O O O O Hf Hf Hf Hf Hf Hf Hf O Hf O O O O O Hf Hf Hf Hf O O O Hf O O O Hf O O O Hf O O O O O Hf Hf O O O O Hf O Hf O O Te O Ga O O Te O O O Te O O O O Te O O Ga Te Te O O O", "tags": "00101001100001000111111100000101000011100011011011010110011001000110111021122122111211212121211222121211122111121121221122221122221212211212122111111111111111111111111", "positions_angstrom": [[4.132, 8.754, 6.111], [2.688, 8.373, 5.409], [0.665, 0.16, 11.986], [7.721, 10.191, 6.472], [8.374, 7.604, 10.235], [3.812, 10.216, 6.719], [1.936, 1.716, 6.229], [4.043, 2.341, 10.544], [4.698, 8.042, 12.675], [5.612, 3.394, 6.823], [0.353, 2.418, 8.319], [10.269, 0.332, 6.825], [8.254, 7.881, 8.646], [9.417, 2.995, 10.462], [8.756, 3.938, 8.081], [3.432, 5.638, 8.529], [9.342, 2.672, 8.912], [5.761, 9.011, 10.464], [2.22, 6.332, 12.678], [7.855, 4.864, 12.475], [4.937, 7.703, 11.068], [5.546, 4.738, 13.252], [1.416, 0.379, 16.332], [1.376, 6.327, 10.155], [0.407, 1.832, 6.781], [3.043, 1.366, 8.499], [9.001, 9.326, 8.629], [4.945, 4.82, 6.399], [0.233, 7.231, 5.73], [10.002, 9.659, 11.314], [9.237, 6.753, 6.169], [3.608, 7.665, 10.14], [8.638, 3.799, 6.454], [2.546, 6.866, 9.154], [3.883, 5.871, 6.974], [1.753, 7.31, 6.256], [0.949, 6.097, 11.731], [6.704, 8.629, 19.769], [6.162, 1.181, 9.804], [9.83, 2.774, 5.954], [2.514, 5.866, 6.079], [5.71, 3.415, 8.427], [1.946, 0.412, 10.898], [6.298, 1.024, 14.043], [7.04, 8.724, 6.253], [9.704, 4.837, 15.12], [0.934, 10.022, 13.427], [8.46, 1.379, 8.435], [5.476, 2.671, 9.866], [1.628, 2.92, 10.398], [4.424, 7.41, 6.999], [9.147, 8.235, 11.58], [5.634, 8.903, 5.449], [6.318, 4.942, 11.822], [0.312, 3.079, 11.313], [9.16, 6.843, 7.792], [8.917, 5.226, 5.741], [2.628, 1.687, 10.061], [6.234, 3.68, 10.848], [3.354, 1.25, 6.93], [6.888, 8.104, 7.774], [10.211, 7.115, 12.062], [7.098, 3.296, 6.158], [4.581, 2.198, 6.419], [8.854, 0.055, 7.585], [4.698, 6.704, 14.826], [0.408, 10.389, 18.978], [1.863, 7.658, 7.876], [7.854, 8.593, 12.532], [5.802, 6.308, 11.062], [2.914, 3.721, 17.328], [8.114, 7.74, 5.506], [9.168, 1.588, 24.537], [6.395, 8.153, 14.097], [7.168, 3.441, 18.664], [6.359, 1.585, 24.587], [9.169, 5.09, 24.534], [7.87, 1.308, 20.88], [1.429, 3.336, 22.775], [3.925, 8.586, 24.538], [5.845, 10.009, 19.923], [2.784, 4.961, 21.032], [0.897, 3.098, 20.225], [10.464, 10.334, 24.163], [0.038, 1.513, 21.042], [6.832, 1.621, 19.244], [3.92, 1.592, 24.533], [5.01, 1.952, 20.055], [7.797, 1.587, 23.064], [0.118, 8.363, 20.44], [3.96, 6.836, 22.578], [0.039, 2.632, 18.558], [9.175, 8.588, 24.537], [7.38, 6.563, 14.432], [9.681, 2.197, 15.798], [3.916, 5.09, 24.538], [6.358, 5.086, 24.588], [3.954, 3.343, 22.578], [6.761, 5.279, 19.105], [5.214, 6.837, 24.164], [9.63, 6.546, 20.475], [2.548, 5.088, 23.062], [7.503, 9.82, 16.814], [9.503, 10.498, 20.474], [3.849, 6.609, 20.456], [6.68, 3.337, 22.774], [10.466, 6.837, 24.159], [8.402, 0.542, 18.401], [3.174, 10.193, 18.728], [6.185, 5.918, 17.225], [4.827, 1.108, 14.782], [9.206, 3.336, 22.58], [10.312, 1.03, 17.409], [0.73, 9.282, 15.324], [7.796, 5.087, 23.063], [3.975, 0.17, 20.453], [9.208, 10.335, 22.58], [1.11, 5.087, 24.585], [5.726, 7.323, 19.863], [1.697, 8.781, 19.191], [1.109, 1.586, 24.591], [6.366, 8.588, 24.589], [6.683, 10.336, 22.772], [5.209, 3.337, 24.162], [7.932, 8.645, 20.854], [0.171, 4.95, 20.497], [6.684, 6.838, 22.777], [5.216, 10.335, 24.162], [1.433, 10.337, 22.775], [3.959, 10.334, 22.581], [7.883, 5.525, 20.741], [9.209, 6.838, 22.577], [2.675, 6.996, 18.973], [2.552, 8.588, 23.064], [2.545, 1.587, 23.064], [2.678, 1.786, 20.935], [5.026, 4.874, 19.95], [1.435, 6.839, 22.77], [9.974, 7.531, 15.447], [10.46, 3.336, 24.164], [0.904, 8.21, 17.38], [7.801, 8.587, 23.065], [1.116, 8.585, 24.587], [3.019, 8.687, 20.91], [0.331, 3.367, 14.96], [9.385, 9.995, 16.224], [3.231, 7.315, 13.783], [9.257, 6.469, 18.365], [5.993, 8.51, 16.049], [0.054, 6.521, 16.912], [0.423, 4.545, 11.986], [0.182, 1.741, 12.25], [3.652, 5.079, 16.863], [6.905, 10.42, 11.037], [2.447, 8.293, 15.04], [2.639, 3.512, 18.909], [7.38, 8.549, 18.311], [7.06, 10.207, 14.663], [7.241, 4.604, 14.323], [3.89, 2.447, 16.9], [1.521, 3.661, 16.469], [3.913, 3.418, 20.524], [4.152, 0.618, 16.539], [4.622, 6.842, 16.752], [7.09, 2.383, 13.923], [5.965, 0.72, 17.317], [5.843, 0.426, 12.512]]}, "structure_after_r2SCAN": {"cell_angstrom": [10.5, 10.5, 30.0], "elements": "Si O Si O O O O O O Si O O Si O O O Si O O O Si O O O Si O O O O O Si O Si Si Si Si Si Si O O O O O Si Si O O O Si O O Si O Si Si O O Si O Si O O O O Si O O O O O Si O O Hf O O O O O O O O Hf Hf O Hf O O Hf O O O O O O O O O Hf Hf Hf Hf Hf Hf Hf O Hf O O O O O Hf Hf Hf Hf O O O Hf O O O Hf O O O Hf O O O O O Hf Hf O O O O Hf O Hf O O Te O Ga O O Te O O O Te O O O O Te O O Ga Te Te O O O", "tags": "00101001100001000111111100000101000011100011011011010110011001000110111021122122111211212121211222121211122111121121221122221122221212211212122111111111111111111111111", "positions_angstrom": [[4.132, 8.754, 6.111], [2.688, 8.373, 5.409], [0.722, 0.231, 11.927], [7.721, 10.191, 6.472], [8.43, 7.607, 10.226], [3.812, 10.216, 6.719], [1.936, 1.716, 6.229], [4.054, 2.4, 10.54], [4.727, 8.193, 12.56], [5.612, 3.394, 6.823], [0.353, 2.418, 8.319], [10.269, 0.332, 6.825], [8.254, 7.881, 8.646], [9.433, 3.022, 10.451], [8.756, 3.938, 8.081], [3.432, 5.638, 8.529], [9.342, 2.672, 8.912], [5.804, 9.106, 10.368], [2.27, 6.389, 12.7], [7.959, 5.085, 12.252], [4.954, 7.818, 10.977], [5.727, 4.953, 13.231], [1.659, 0.652, 16.176], [1.399, 6.358, 10.172], [0.407, 1.832, 6.781], [3.043, 1.366, 8.499], [9.001, 9.326, 8.629], [4.945, 4.82, 6.399], [0.233, 7.231, 5.73], [10.077, 9.725, 11.237], [9.237, 6.753, 6.169], [3.617, 7.737, 10.06], [8.638, 3.799, 6.454], [2.546, 6.866, 9.154], [3.883, 5.871, 6.974], [1.753, 7.31, 6.256], [0.989, 6.164, 11.757], [7.03, 9.127, 19.626], [6.185, 1.256, 9.771], [9.83, 2.774, 5.954], [2.514, 5.866, 6.079], [5.71, 3.415, 8.427], [1.99, 0.469, 10.852], [6.456, 1.289, 13.868], [7.04, 8.724, 6.253], [10.033, 5.154, 14.721], [1.045, 10.088, 13.34], [8.46, 1.379, 8.435], [5.492, 2.728, 9.884], [1.649, 2.983, 10.349], [4.424, 7.41, 6.999], [9.219, 8.313, 11.528], [5.634, 8.903, 5.449], [6.376, 5.095, 11.736], [0.342, 3.137, 11.278], [9.16, 6.843, 7.792], [8.917, 5.226, 5.741], [2.654, 1.746, 10.044], [6.21, 3.784, 10.84], [3.354, 1.25, 6.93], [6.888, 8.104, 7.774], [10.268, 7.207, 12.063], [7.098, 3.296, 6.158], [4.581, 2.198, 6.419], [8.854, 0.055, 7.585], [4.891, 7.062, 14.746], [0.651, 10.791, 18.803], [1.863, 7.658, 7.876], [7.914, 8.771, 12.418], [5.808, 6.417, 10.943], [3.173, 4.135, 17.159], [8.114, 7.74, 5.506], [9.496, 2.09, 24.394], [6.514, 8.357, 14.029], [7.525, 3.919, 18.543], [6.687, 2.088, 24.444], [9.497, 5.593, 24.391], [8.21, 1.778, 20.688], [1.757, 3.839, 22.632], [4.252, 9.089, 24.395], [6.147, 10.49, 19.785], [3.122, 5.458, 20.87], [1.237, 3.57, 20.058], [10.791, 10.837, 24.02], [0.392, 1.988, 20.9], [7.147, 2.098, 19.075], [4.247, 2.095, 24.39], [5.325, 2.443, 19.873], [8.124, 2.09, 22.921], [0.465, 8.786, 20.319], [4.288, 7.338, 22.435], [0.379, 3.041, 18.405], [9.503, 9.091, 24.394], [7.535, 6.764, 14.263], [10.028, 2.611, 15.602], [4.244, 5.593, 24.395], [6.686, 5.588, 24.445], [4.282, 3.846, 22.435], [7.168, 5.76, 18.989], [5.541, 7.339, 24.02], [9.931, 7.01, 20.398], [2.876, 5.59, 22.919], [7.751, 10.252, 16.622], [9.838, 10.996, 20.367], [4.214, 7.09, 20.323], [7.007, 3.84, 22.631], [10.794, 7.339, 24.016], [8.648, 1.087, 18.09], [3.452, 10.685, 18.586], [6.447, 6.279, 17.109], [5.008, 1.438, 14.629], [9.533, 3.838, 22.437], [10.57, 1.456, 17.246], [0.89, 9.541, 15.287], [8.124, 5.59, 22.92], [4.283, 0.663, 20.307], [9.536, 10.838, 22.436], [1.437, 5.59, 24.442], [6.079, 7.808, 19.725], [2.001, 9.216, 19.054], [1.437, 2.088, 24.448], [6.693, 9.091, 24.446], [7.01, 10.838, 22.628], [5.536, 3.84, 24.018], [8.259, 9.142, 20.708], [0.504, 5.445, 20.272], [7.012, 7.341, 22.634], [5.544, 10.838, 24.019], [1.76, 10.84, 22.632], [4.287, 10.836, 22.437], [8.2, 5.958, 20.695], [9.537, 7.341, 22.434], [3.092, 7.5, 18.797], [2.879, 9.091, 22.92], [2.873, 2.09, 22.921], [3.01, 2.293, 20.781], [5.39, 5.367, 19.807], [1.763, 7.341, 22.626], [9.942, 7.865, 15.487], [10.787, 3.838, 24.021], [0.999, 8.471, 17.374], [8.129, 9.09, 22.922], [1.444, 9.088, 24.443], [3.312, 9.189, 20.758], [0.705, 3.731, 14.753], [9.629, 10.403, 16.027], [3.326, 7.45, 13.731], [9.265, 6.829, 18.334], [6.292, 8.797, 15.949], [0.083, 6.853, 16.894], [0.453, 4.607, 11.94], [0.24, 1.803, 12.215], [3.927, 5.468, 16.662], [6.975, 10.485, 10.95], [2.488, 8.36, 15.0], [2.951, 3.98, 18.747], [7.707, 9.07, 18.175], [7.235, 10.507, 14.507], [7.511, 4.822, 14.133], [4.085, 2.831, 16.695], [1.768, 4.131, 16.315], [4.26, 3.924, 20.383], [4.377, 1.003, 16.422], [4.881, 7.188, 16.69], [7.27, 2.627, 13.665], [6.18, 1.132, 17.146], [5.955, 0.582, 12.398]]}, "run_times": ["melt and quench of 2 cells with the learned potential PET-MAD, 64 runs (167 atoms): 2,304 to 5,700 s each on 4 vCPUs (AMD EPYC, Intel Xeon).", "r²SCAN relaxation, 128 runs (167 atoms): 124 to 1,288 s each on 16 vCPUs (AMD EPYC, Intel Xeon).", "HSE06 single point, 3 runs (167 atoms): 437 to 602 s each on 16 vCPUs (AMD EPYC)."]}